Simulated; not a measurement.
{"series": "Core levels of the products of the adsorption of compounds of Ti on bare Mo(110)", "what_changes": "the ligands", "about": "These values are gathered from the members' own records, and the series may have further members that aren't given here. A pair of members is compared in the methods that have both. The methods disagree on it if two put it in opposite orders, each by more than any stated margin, and it's otherwise too close to tell if one is within that margin. Signs are counted likewise. A percentage is null where the mean size is within the margin. Agreement between methods doesn't show that they're right.", "quantities": [{"quantity": "Ti 2p3/2 binding energy from the Fermi level, in eV", "methods_and_checks": ["Plane-wave PAW DFT in VASP 6.6.1, as the difference of total energies with and without a core hole, corrected on a surface for the hole's periodic images. Each functional takes the same structure, which r²SCAN+rVV10 in our DFT code relaxed, mostly from a learned potential's proposal. Each element's binding energies are tied to one measured line, so the functionals' agreement on their size shows little, and it's their changes between members that test them. The runs have a frozen core, and on our test molecules r²SCAN's 2p shifts of Al, Si, P and S were on average 6 to 7% larger than all-electron PySCF's, by up to 0.6 eV, and some metals' were off by as large a share or more. A small shift whose initial- and final-state parts nearly cancel can be off by a larger one. A member with unlike atoms of an element gives the sort that its note names. Unless the quantity names an element, that atom can be of another element from one member to the next, as the one that binds comes first. Outside metals each face has its own zero, its vacuum level, so a change of binding energy between faces includes that of their potentials, and spectra wouldn't show it as it stands. Members can differ in their site and coverage, and their own records have the known errors."], "members": [{"member": "TiCl4", "note": "2p3/2 of Ti in Cl2Ti, bonded to 2 Cl, and to 4 Mo of the surface; its own record has a doubt; its sort is unchecked against measurements. The runs have no spin, and for such a Ti cases with and without spin compare poorly.", "RPBE": 454.15, "PBEsol": 454.15}, {"member": "TiBr4", "note": "2p3/2 of Ti in Br4Ti, bonded to 4 Br, and to 4 Mo of the surface; its own record has a doubt; its sort is unchecked against measurements. The runs have no spin, and for such a Ti cases with and without spin compare poorly.", "RPBE": 454.18, "PBEsol": 454.18}, {"member": "TiI4", "note": "The runs have no spin, and for such a Ti cases with and without spin compare poorly.", "RPBE": 453.73, "PBEsol": 453.74}]}, {"quantity": "shift of the named atom's line from the free molecule's, in eV", "methods_and_checks": ["Plane-wave PAW DFT in VASP 6.6.1, as the difference of total energies with and without a core hole, corrected on a surface for the hole's periodic images. Each functional takes the same structure, which r²SCAN+rVV10 in our DFT code relaxed, mostly from a learned potential's proposal. Each element's binding energies are tied to one measured line, so the functionals' agreement on their size shows little, and it's their changes between members that test them. The runs have a frozen core, and on our test molecules r²SCAN's 2p shifts of Al, Si, P and S were on average 6 to 7% larger than all-electron PySCF's, by up to 0.6 eV, and some metals' were off by as large a share or more. A small shift whose initial- and final-state parts nearly cancel can be off by a larger one. A member with unlike atoms of an element gives the sort that its note names. Unless the quantity names an element, that atom can be of another element from one member to the next, as the one that binds comes first. Outside metals each face has its own zero, its vacuum level, so a change of binding energy between faces includes that of their potentials, and spectra wouldn't show it as it stands. Members can differ in their site and coverage, and their own records have the known errors."], "members": [{"member": "TiCl4", "note": "2p3/2 of Ti in Cl2Ti, bonded to 2 Cl, and to 4 Mo of the surface; counted from free TiCl4's Ti bonded to 4 Cl; its own record has a doubt; its sort is unchecked against measurements. The runs have no spin, and for such a Ti cases with and without spin compare poorly.", "RPBE": -6.0, "PBEsol": -5.66}, {"member": "TiBr4", "note": "2p3/2 of Ti in Br4Ti, bonded to 4 Br, and to 4 Mo of the surface; counted from free TiBr4's Ti bonded to 4 Br; its own record has a doubt; its sort is unchecked against measurements. The runs have no spin, and for such a Ti cases with and without spin compare poorly.", "RPBE": -5.12, "PBEsol": -4.84}, {"member": "TiI4", "note": "The runs have no spin, and for such a Ti cases with and without spin compare poorly.", "RPBE": -4.6, "PBEsol": -4.33}]}, {"quantity": "shift from the substrate's own line, of a surface atom that the species has changed, in eV", "methods_and_checks": ["Plane-wave PAW DFT in VASP 6.6.1, as the difference of total energies with and without a core hole, corrected on a surface for the hole's periodic images. Each functional takes the same structure, which r²SCAN+rVV10 in our DFT code relaxed, mostly from a learned potential's proposal. Each element's binding energies are tied to one measured line, so the functionals' agreement on their size shows little, and it's their changes between members that test them. The runs have a frozen core, and on our test molecules r²SCAN's 2p shifts of Al, Si, P and S were on average 6 to 7% larger than all-electron PySCF's, by up to 0.6 eV, and some metals' were off by as large a share or more. A small shift whose initial- and final-state parts nearly cancel can be off by a larger one. A member with unlike atoms of an element gives the sort that its note names. Unless the quantity names an element, that atom can be of another element from one member to the next, as the one that binds comes first. Outside metals each face has its own zero, its vacuum level, so a change of binding energy between faces includes that of their potentials, and spectra wouldn't show it as it stands. Members can differ in their site and coverage, and their own records have the known errors."], "members": [{"member": "TiCl4", "note": "3d5/2 of surface Mo bonded to 10 Mo, and to Cl of the species; its sort is unchecked against measurements", "r²SCAN": -0.17, "RPBE": -0.18, "PBEsol": -0.17}, {"member": "TiBr4", "note": "3d5/2 of surface Mo bonded to 10 Mo, and to Ti and Br of the species; its sort is unchecked against measurements", "r²SCAN": -0.24, "RPBE": -0.25, "PBEsol": -0.25}, {"member": "TiI4", "note": "3d5/2 of surface Mo bonded to 10 Mo, and to Ti and I of the species; its sort is unchecked against measurements", "r²SCAN": -0.34, "RPBE": -0.33, "PBEsol": -0.33}], "agreement": {"margin": 0.1, "all methods": {"on_each_member's_sign": {"agree": 3, "disagree": 0}, "on_each_pair's_order": {"agree": 1, "disagree": 0, "too_close_to_tell": 2}}, "RPBE against r²SCAN": {"on_each_member's_sign": {"agree": 3, "disagree": 0}, "on_each_pair's_order": {"agree": 1, "disagree": 0, "too_close_to_tell": 2}, "mean_difference": -0.00333, "mean_absolute_difference_as_percent_of_the_mean_size": 4.0, "mean_absolute_difference_in_changes_between_members_as_percent_of_their_mean_size": 11.8}, "PBEsol against r²SCAN": {"on_each_member's_sign": {"agree": 3, "disagree": 0}, "on_each_pair's_order": {"agree": 1, "disagree": 0, "too_close_to_tell": 2}, "mean_difference": 0.0, "mean_absolute_difference_as_percent_of_the_mean_size": 2.7, "mean_absolute_difference_in_changes_between_members_as_percent_of_their_mean_size": 11.8}}}]}